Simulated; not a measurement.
{"formula": "CrGeAsO", "space_group": "Pmc2_1", "property": "Bader charges", "method": {"name": "r²SCAN, with Bader's analysis of the density", "program": "our DFT code", "known_error": "In our tests on over 100 crystals, our DFT code's and VASP's mean charges of an element differed by 0.01 e in the median, and by about 0.3 e at most, in perchlorates, where our DFT code's match a calculation with all the electrons."}, "notes": ["A Bader charge is not an oxidation state: in a salt it's usually smaller, and in an alloy it also counts how the atoms share the space.", "Our own script averages the atoms' charges, and gives any maximum of the density on a bond between two like atoms of a non-metal or metalloid to those atoms.", "Electrons between the atoms, as in an electride, count as an atom's unless the density has a maximum there.", "The remaining notes are on the crystal's structure and ground state.", "r²SCAN can give a metal moments that are too large, or that the real one lacks, and can choose the wrong order."], "caution": "The crystal's structure or ground state is in some doubt; see the notes after the results.", "structure": {"cell": {"a": 5, "b": 5.233, "c": 5.09}, "sites": [["Cr", "2a", 0, 0.2872, 0], ["Ge", "2b", 0.5, 0.3013, 0.4148], ["As", "2a", 0, 0.2092, 0.5017], ["O", "2b", 0.5, 0.3627, 0.0495]], "relaxed_in": "r²SCAN", "starting_structure": "a calculated one from the Open Quantum Materials Database"}, "values": {"mean_charges_e": {"Cr": 1.08, "Ge": 1.15, "As": -0.92, "O": -1.31}, "mean_basin_volumes_Å3": {"Cr": 12.6, "Ge": 16.2, "As": 23.8, "O": 13.9}}, "ground_state": {"method": "r²SCAN", "program": "our DFT code", "energy_above_hull_meV_per_atom": 536, "magnetic_order": "antiferromagnetic"}, "notes_on_the_results": {"notes": ["The remaining notes are on the crystal's structure and ground state.", "The crystal's relaxation moved far from the starting structure.", "Another structure of this formula, one from OQMD in space group P4/nmm, lies 90 meV per atom below the crystal."]}, "run_times": {"this_property": ["Our DFT code, r²SCAN single point with Bader charges (16 atoms, 360 k-points, spin-polarised): 47 s on 16 vCPUs (AMD EPYC)."]}}